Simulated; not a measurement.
{"formula": "Ca5Ga2Al", "space_group": "I4/mcm", "property": "electric field gradients and quadrupole couplings", "method": {"name": "r²SCAN", "program": "dft", "known_error": "In our tests on 74 crystals, none a known magnet or with a U, 83 quadrupole couplings lay typically 10% from the measured ones, but small ones can be far off, and in four salts with nearly degenerate d orbitals Fe's Mössbauer splittings were mostly 1.6 to 3 times too large."}, "notes": ["The gradients are for atoms at rest. Vzz is the tensor's principal value of largest size. A coupling is the size of eQVzz/h, for the isotope's tabulated quadrupole moment Q (Stone, IAEA, INDC(NDS)-0833, 2021). A site's number counts its element's sites in the structure's order.", "The gradients are those of the magnetic state, whose order, uneven filling of the orbitals or slight distortion can give a site a gradient or an asymmetry that the structure's symmetry forbids. Where it makes a site's atoms differ, the largest is given. An NQR line leaves out the hyperfine field of that order, which would split it."], "caution": "Some of these results are doubtful; see the notes after them.", "values": {"sites": {"Ca1": {"Vzz_1e21_V_per_m2": 1.04, "asymmetry": 0.0, "isotope": "43Ca", "quadrupole_coupling_size_MHz": 1.03, "highest_NQR_line_MHz": 0.221}, "Ca2": {"Vzz_1e21_V_per_m2": 1.45, "asymmetry": 0.39, "isotope": "43Ca", "quadrupole_coupling_size_MHz": 1.44, "highest_NQR_line_MHz": 0.303}, "Ga": {"Vzz_1e21_V_per_m2": -7.36, "asymmetry": 0.21, "isotope": "69Ga", "quadrupole_coupling_size_MHz": 30.4, "highest_NQR_line_MHz": 15.3}, "Al": {"Vzz_1e21_V_per_m2": 0.45, "asymmetry": 0.0, "Vzz_axis": "along c (towards a neighbouring Ca)", "isotope": "27Al", "quadrupole_coupling_size_MHz": 1.61, "highest_NQR_line_MHz": 0.483}}}, "structure": {"cell": {"a": 8.008, "c": 14.913}, "sites": [["Ca", "4c", 0, 0, 0], ["Ca", "16l", 0.1789, 0.6789, 0.1416], ["Ga", "8h", 0.3916, 0.8916, 0], ["Al", "4a", 0, 0, 0.25]], "relaxed_in": "r²SCAN", "starting_structure": "a calculated one from the Alexandria database"}, "ground_state": {"method": "r²SCAN", "program": "dft", "energy_above_hull_meV_per_atom": 14, "magnetic_order": "ferromagnetic", "kind_of_order_is_decided_in_this_method": false}, "notes_on_the_results": {"notes": ["At Al, a coarser mesh of k-points changes the gradient by 7%.", "By Löwdin's projections, Al's p orbital along the axis of Vzz holds 0.95 electrons, and the two across it 1.02 each on average. These counts move charge from anions to cations, so they compare only between sites with like neighbours, and to about 0.03 electron. In our tests an imbalance of under 0.2 electron followed the gradient poorly.", "At Ca1, Ca2 and Ga, a coarser mesh of k-points may change the gradient by up to a quarter, or by 0.04 × 10²¹ V/m² where it is small.", "The remaining notes are on the crystal's structure and ground state.", "The magnetic order is undecided, since the lowest states are too close to rank with confidence. DFT often gives a metal weak moments that the real one lacks, so this one's may not be real."]}, "run_times": {"this_property": ["r²SCAN single point with electric field gradients, 2 runs (16 atoms, spin-polarised): 48 s (200 k-points) and 81 s (432 k-points) on 16 vCPUs (AMD EPYC).", "r²SCAN single point (16 atoms, 200 k-points, spin-polarised): 54 s on 16 vCPUs (AMD EPYC).", "Together these used 49 vCPU-minutes."]}}